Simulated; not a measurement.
{"fragment": "cyclo[C(CH2CH3)CH2CHCHCHCH]", "formula": "C8H11", "face": "Mo(321)", "about": "Part of a network of reactions for the thermal atomic layer deposition of Mo on itself. The slab was cut from the crystal at rev-vdW-DF2's lattice (a = 3.149 Å), and is 8.2 Å thick, with its lowest 45% of atoms held. It has narrow (110) terraces, between close-packed steps. In rev-vdW-DF2's tests of this slab with Cl, CO and an adatom, a finer k-mesh than the energies' moved an energy of adsorption by up to 0.02 eV (0.9%), a wider cell (where the site was the same) by 0.010 eV (0.5%), and more held layers by 0.007 eV (0.4%), where the percentages are of those energies' mean size.", "method": "Plane-wave PAW DFT. rev-vdW-DF2 made the structures and vibrations, from starts that learned potentials proposed, and r²SCAN+rVV10, optB88-vdW and RPBE are single points on those structures. optB88-vdW is close kin to rev-vdW-DF2, so their agreement shows little, and RPBE has no dispersion, so it binds large fragments too weakly. A star marks what is adsorbed. Each fragment is alone in its cell on a clean face, where a film that grows is crowded and rough. Energies are electronic, with no zero-point energy unless they say so. The slab is Mo66, with its lowest 30 atoms held, in a cell of 1.11 nm² by 25 Å, with a dipole correction. Its k-mesh is 2×2 shifted for structures and 3×3 for energies, which are extrapolated from a Gaussian smearing of 0.2 eV. Each energy had a search for lower electronic states. rev-vdW-DF2's also tested for a magnet, and the other methods have spin only where it found one. Free molecules and solids were relaxed in rev-vdW-DF2 too, in cells and meshes of their own, and each method has one cutoff for them and the slab. Atoms count as bonded within 1.22 times the sum of their covalent radii plus 0.1 Å, and hollows of different stacking aren't told apart. Wavenumbers are with the slab held still, so by the reduced mass the stretch of a bond to one of its atoms is too low, by up to about half where that atom is much the lighter.", "search": "The learned potential PET-MAD relaxed 112 starts, which were made by docking it at random sites. It then tried 96 changes to the lowest. Another learned potential relaxed 144 more starts. DFT relaxed 5 of the proposed structures.", "known_errors": ["Against 9 binding energies of H, O and small molecules on Ru, Rh and Ir, derived from measurements, the mean absolute error was 0.33 eV (29% of the mean size) in rev-vdW-DF2, 0.49 (43%) in r²SCAN+rVV10, 0.33 (29%) in optB88-vdW and 0.29 (25%) in RPBE. In rev-vdW-DF2, all of them were too strong. RPBE's error is mostly that of NH₃ and two alkanes, which it binds too weakly or not at all. In rev-vdW-DF2, 7 differences between them of over 0.2 eV (0.61 on average) were 25% off, and 100% had the right sign. So rev-vdW-DF2 missed our pass mark (0.2 eV and 25%, with differences under 50% off and 85% right in sign). Trends between faces are barely tested. No measured case had a halogen, a precursor or a large ligand, or was on Mo or a compound.", "A random 75 early fragments were searched again, about three times as hard and from another seed. In rev-vdW-DF2 that found a state over 0.1 eV lower (3% of a mean formation energy) in 6 of them, by at most 0.8 eV. The larger ones among them had had about 50 to 65 starts on PET-MAD, where later ones have 112."], "first_starts_that_became_something_else_on_PET-MAD": {"cyclo[C(CH2CH3)CH2CHCCHCH]* + H*": 4, "cyclo[C(CH2CH3)CCHCHCHCH2]* + H*": 3, "PhEt* + H*": 1, "cyclo[C(CH2CH3)CH2CCHCHCH]* + H*": 1, "others": 2}, "formation_energy_eV": {"reaction": "8 CH4(g) → cyclo[C(CH2CH3)CH2CHCHCHCH]* + 10.5 H2(g)", "rev-vdW-DF2": 4.88, "r²SCAN+rVV10": 5.51, "optB88-vdW": 5.0, "RPBE": 7.7, "range": "2.82 eV, 49% of their mean size (0.63 eV without RPBE)", "signs": "agree"}, "in_rev-vdW-DF2": {"bonded": "C to 1 Mo (×4); H to 1 Mo; C to 2 Mo (×2)", "bonds_to_the_slab_Å": {"C5–Mo(s)": [2.52], "H7–Mo(s)": [1.93], "C8–Mo(s)": [2.36], "C9–Mo(s)": [2.43], "C11–Mo(s)": [2.33], "C13–Mo(s)": [2.22, 2.52], "C15–Mo(s)": [2.31, 2.48]}, "own_bonds_Å": {"C1–C5": 1.52, "C5–H7": 1.23, "C5–C8": 1.49, "C8–C9": 1.45, "C9–C11": 1.41, "C11–C13": 1.44, "C13–C15": 1.47, "C8–C17": 1.52, "C15–C17": 1.53}, "bader_charge_e": -0.97, "bader_charges_e": {"C1": 0.03, "C5": -0.04, "C8": -0.2, "C9": -0.16, "C11": -0.12, "C13": -0.27, "C15": -0.28, "C17": 0.06}, "work_function_eV": {"clean": 4.45, "with_it": 3.71}, "d_band_centre_of_the_bonded_atoms_when_clean_eV": -0.16, "largest_move_of_a_slab_atom_Å": 0.18, "wavenumbers_cm-1": "47 92 102 132 210 228 241 264 290 320 352 412 442 498 542 564 681 701 765 785 835 864 898 933 941 973 994 1020 1038 1057 1094 1115 1161 1189 1221 1237 1270 1307 1326 1359 1392 1418 1432 1440 1442 1557 1642 2718 2778 2818 2899 2933 2936 3001 3005 3060 3093", "poses_and_their_eV_above_it_on_the_structures_mesh": [["C to 1 Mo (×4); H to 1 Mo; C to 2 Mo (×2)", 0.0], ["C to 1 Mo (×3); H to 1 Mo; C to 2 Mo (×3)", 0.0], ["C to 1 Mo (×3); H to 1 Mo; C to 2 Mo (×4)", 0.02], ["C to 1 Mo (×4); H to 1 Mo (×2); C to 2 Mo (×3)", 0.14], ["C to 1 Mo (×3); C to 2 Mo (×3); H to 1 Mo", 0.15]], "structure_Å": "C1 0.00 0.00 3.13; H2 -0.48 -0.69 2.41; H3 0.14 -0.53 4.08; H4 -0.69 0.84 3.29; C5 1.34 0.50 2.59; H6 1.79 1.25 3.26; H7 1.00 1.27 1.69; C8 2.34 -0.53 2.18; C9 3.74 -0.15 2.30; H10 3.99 0.90 2.46; C11 4.79 -1.10 2.35; H12 5.81 -0.77 2.55; C13 4.53 -2.45 1.96; H14 5.29 -3.25 2.16; C15 3.14 -2.81 1.64; H16 2.96 -3.91 1.58; C17 2.05 -2.01 2.36; H18 1.06 -2.28 1.94; H19 2.02 -2.27 3.44; Mo(s) 1.90 0.56 0.14; Mo(s) 4.00 -1.26 0.16; Mo(s) 5.97 -3.19 0.03; Mo(s) 2.97 -3.60 -0.71"}, "run_times": ["a search for a fragment's poses with the learned potential PET-MAD (85 atoms): 577 s on 16 vCPUs (Intel Xeon).", "relaxations with a learned potential, and not DFT (85 atoms): 28 s on one shared H100.", "rev-vdW-DF2 relaxation of a slab, 6 runs (66 to 85 atoms): 29 to 313 s each on 16 vCPUs (AMD EPYC, Intel Xeon).", "rev-vdW-DF2 single point on a slab, with a search for lower electronic states, 4 runs (66 to 85 atoms): 16 to 308 s each on 16 vCPUs (AMD EPYC).", "r²SCAN+rVV10 single point on a slab, with a search for lower electronic states, 2 runs (66 to 85 atoms): 117 to 169 s each on 16 vCPUs (AMD EPYC).", "optB88-vdW single point on a slab, with a search for lower electronic states, 2 runs (66 to 85 atoms): 36 to 81 s each on 16 vCPUs (AMD EPYC, Intel Xeon).", "RPBE single point on a slab, with a search for lower electronic states, 2 runs (66 to 85 atoms): 34 to 125 s each on 16 vCPUs (AMD EPYC, Intel Xeon).", "rev-vdW-DF2 force constants of an adsorbate by finite differences in the DFT code, 4 runs (85 atoms): 464 to 1,625 s each on 16 vCPUs (AMD EPYC, Intel Xeon)."]}